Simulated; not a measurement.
{"formula": "NaCuF2", "space_group": "R-3m", "property": "orbital make-up of the electronic states", "method": {"name": "r²SCAN, with Löwdin's projections of the states", "program": "our DFT code", "known_error": "In our tests on 61 crystals, our DFT code and VASP agreed within 0.05 eV on a centre and 1 point on a share nine times in ten, but another choice of orbitals often changes a share by 10 to 60% of itself, and typically moves a centre by 0.1 eV, or by 0.3 for an early metal's d and 0.7 for a metal's p."}, "notes": ["Our DFT code projects the states on free atoms' orbitals, made orthogonal by Löwdin's method, and our own script averages over energy, so counts and shares are approximate.", "A shell's centre is the mean energy of the middle 80% of its filled states, over all its element's atoms, and its marks are the means around their 10% and 90% points. Its count includes its share of the bonds, so a formally empty shell has one too.", "What a shell has below the lowest energy that is counted, as in the 2s bands of N, O and F, is left out, so its count can be short.", "Energies are from the valence-band top, and states are counted down to −12 eV. A shell may have gaps between its marks, so its centre is a mean and needn't be a level. Weight in a distant band can pull a mark far out, and the centre too.", "The shares of the highest filled and the lowest empty state are means over any states that are degenerate with them. Those within 0.3 eV can differ, since a flatter band nearby can outweigh that state.", "The remaining notes are on the crystal's structure and ground state.", "r²SCAN puts Cu's and Ag's filled d levels too high, so such a compound's gap is typically 1 to 2 eV too narrow, and can close."], "caution": "Some of these results are doubtful; see the notes after them.", "structure": {"cell": {"a": 3.249, "c": 18.208}, "sites": [["Na", "3a", 0, 0, 0], ["Cu", "3b", 0, 0, 0.5], ["F", "6c", 0, 0, 0.4007]], "relaxed_in": "r²SCAN", "starting_structure": "a calculated one from the Alexandria database"}, "values": {"filled_shells": {"Cu 3d": {"electrons_per_atom": 9.6, "centre_eV": -1.03, "lower_mark_eV": -2.9, "upper_mark_eV": -0.5}, "F 2p": {"electrons_per_atom": 5.8, "centre_eV": -4.98, "lower_mark_eV": -6.2, "upper_mark_eV": -3.6}}, "shares_within_0.3_eV_of_the_valence_band_top_percent": {"Cu 3d": 79, "F 2p": 9, "the rest": 12}, "shares_within_0.3_eV_of_the_conduction_band_bottom_percent": {"Cu 3d": 32, "F 2p": 13, "the rest": 55}, "shares_of_the_highest_filled_state_percent": {"Cu 3d": 79, "F 2p": 11, "the rest": 10}, "shares_of_the_lowest_empty_state_percent": {"Cu 3d": 35, "F 2p": 10, "the rest": 55}}, "ground_state": {"method": "r²SCAN", "program": "our DFT code", "energy_above_hull_meV_per_atom": 100, "magnetic_order": "none"}, "notes_on_the_results": {"notes": ["The rest of the states lies in shells that aren't named, such as most elements' outer s, or in no orbital, as between the atoms. At the conduction-band bottom it is so large that the named shells are a poor description. Most metals' empty p shells aren't projected on, so their neighbours' counts and shares take in part of that weight."]}, "run_times": {"this_property": ["Our DFT code, r²SCAN single point with density of states (4 atoms, 9×9×9 k-mesh, 20×20×20 k-mesh for the density of states): 32 s on 4 vCPUs (Intel Xeon)."]}}